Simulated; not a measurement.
{"formula": "CrGeWO6", "space_group": "P4_2nm", "property": "phonon spectrum", "method": {"name": "harmonic phonons by finite displacements in r²SCAN+U", "program": "The DFT code for the forces and phonopy 4.13 for the interpolation, with our own scripts for the force constants and sums", "known_error": "In our tests of r²SCAN on magnetic insulators, mostly with a U, the highest optical frequency at Γ, without any longitudinal shift, was typically 1% from the measured one and at worst 35% (17 crystals), and the entropy, which lacks the spins' part, up to 22% too low (4)."}, "notes": ["The force constants are from frozen waves at 6 distinct wavevectors, on a superlattice that is at least 9 Å across.", "The LO–TO splitting is from Born charges and ε∞ found by perturbation theory with PBEsol+U, on the crystal as relaxed in PBEsol+U, with a U of 2.8 eV on Cr and 6.2 eV on W, so the longitudinal modes and the highest frequency are less sure than the rest.", "On a superlattice under 10 Å across the displacements may be off by 5% or more, since it has few of the long waves on which they rest.", "The sums over the modes are given whether or not the crystal survives to each temperature, and leave out anharmonicity, thermal expansion and the spins' part.", "An instability between the calculated wavevectors could be missed, as could a weak one to a uniform strain.", "The Debye temperature is that of a Debye spectrum with the same mean frequency, and can lie far from the usual one, which rests on the sound waves.", "The dispersion's lines are in the reciprocal axes of the conventional cell, and run from Γ up to the wave that doubles the primitive cell. A point with * is interpolated, which is least sure for the lowest branches, and can make a real mode imaginary. At ζ = 0 the longitudinal modes have their shift for that direction. On a superlattice under 10 Å across, a low mode with * can be off by half or more, as one was in our test of HfVGe.", "The values leave out spin–orbit coupling.", "The remaining notes are on the crystal's structure and ground state.", "The gap in r²SCAN+U may be too narrow, but a U on Mo or W can also open a gap in a crystal that is really a metal.", "The magnetic orders were compared without spin–orbit coupling, which is strong on W, and can change which is lowest.", "r²SCAN+U can choose the wrong magnetic order, or give one to a crystal that really has none."], "values": {"has_imaginary_modes": false, "highest_frequency_cm-1": 843, "optical_frequencies_at_gamma_cm-1": [111, 111, 164, 170, 183, 183, 239, 239, 247, 267, 281, 281, 291, 298, 315, 315, 321, 339, 339, 342, 342, 348, 362, 362, 386, 419, 451, 452, 487, 487, 515, 515, 533, 533, 536, 544, 556, 556, 581, 602, 614, 614, 669, 669, 669, 687, 695, 741, 747, 815, 841], "frequencies_at_zone_boundary_cm-1": {"Z": [74, 74, 78, 78, 138, 138, 188, 188, 196, 196, 224, 224, 249, 249, 291, 291, 318, 318, 334, 334, 343, 343, 345, 345, 358, 358, 364, 364, 440, 440, 480, 480, 521, 521, 528, 528, 533, 533, 559, 559, 587, 587, 612, 612, 670, 670, 674, 674, 709, 709, 749, 749, 830, 830], "M": [100, 100, 117, 117, 136, 136, 188, 188, 216, 216, 261, 261, 286, 286, 288, 288, 300, 300, 328, 328, 344, 344, 348, 348, 350, 350, 371, 371, 419, 419, 464, 464, 497, 497, 515, 515, 539, 539, 547, 547, 566, 566, 573, 573, 628, 628, 670, 670, 724, 724, 775, 775, 834, 834], "A": [104, 104, 113, 113, 166, 167, 176, 176, 237, 237, 244, 258, 275, 275, 279, 279, 295, 305, 305, 309, 326, 327, 339, 349, 361, 369, 403, 403, 422, 422, 462, 473, 487, 487, 516, 516, 533, 540, 540, 549, 554, 574, 574, 588, 626, 626, 671, 671, 716, 730, 774, 778, 833, 833], "X": [121, 121, 152, 152, 154, 154, 190, 190, 202, 202, 222, 222, 261, 261, 289, 289, 304, 304, 326, 326, 339, 339, 356, 356, 364, 364, 369, 369, 429, 429, 465, 465, 493, 493, 534, 534, 547, 547, 556, 556, 594, 594, 636, 636, 643, 643, 683, 683, 716, 716, 764, 764, 822, 822], "R": [121, 121, 153, 153, 160, 160, 184, 184, 207, 207, 237, 237, 245, 245, 292, 292, 305, 305, 317, 317, 332, 332, 340, 340, 378, 378, 389, 389, 415, 415, 463, 463, 500, 500, 528, 528, 554, 554, 558, 558, 590, 590, 638, 638, 644, 644, 692, 692, 701, 701, 777, 777, 813, 813]}, "dispersion_cm-1": {"(ζ, 0, 0)": {"ζ = 0": [0, 0, 0, 111, 113, 164, 170, 183, 184, 239, 242, 247, 267, 281, 291, 298, 306, 315, 316, 321, 339, 339, 342, 348, 352, 362, 386, 418, 419, 451, 452, 487, 487, 515, 516, 533, 536, 538, 544, 556, 577, 581, 602, 614, 661, 669, 669, 687, 695, 741, 747, 779, 815, 841], "ζ = 1/4*": [76, 98, 118, 118, 128, 155, 182, 188, 198, 218, 224, 241, 254, 277, 290, 302, 306, 318, 323, 324, 332, 341, 342, 350, 359, 361, 375, 403, 423, 441, 455, 479, 488, 503, 520, 531, 542, 549, 556, 557, 584, 586, 617, 618, 653, 660, 665, 701, 707, 732, 736, 790, 810, 835], "ζ = 1/2": [121, 121, 152, 152, 154, 154, 190, 190, 202, 202, 222, 222, 261, 261, 289, 289, 304, 304, 326, 326, 339, 339, 356, 356, 364, 364, 369, 369, 429, 429, 465, 465, 493, 493, 534, 534, 547, 547, 556, 556, 594, 594, 636, 636, 643, 643, 683, 683, 716, 716, 764, 764, 822, 822]}, "(ζ, ζ, 0)": {"ζ = 0": [0, 0, 0, 111, 113, 164, 170, 183, 184, 239, 242, 247, 267, 281, 291, 298, 306, 315, 316, 321, 339, 339, 342, 348, 352, 362, 386, 418, 419, 451, 452, 487, 487, 515, 516, 533, 536, 538, 544, 556, 577, 581, 602, 614, 661, 669, 669, 687, 695, 741, 747, 779, 815, 841], "ζ = 1/4*": [79, 98, 117, 138, 155, 155, 181, 193, 207, 221, 231, 237, 260, 261, 294, 294, 307, 318, 318, 330, 335, 336, 339, 350, 350, 371, 383, 394, 414, 435, 455, 472, 494, 510, 521, 524, 541, 543, 551, 563, 564, 588, 603, 623, 636, 653, 668, 682, 712, 731, 750, 786, 814, 843], "ζ = 1/2": [100, 100, 117, 117, 136, 136, 188, 188, 216, 216, 261, 261, 286, 286, 288, 288, 300, 300, 328, 328, 344, 344, 348, 348, 350, 350, 371, 371, 419, 419, 464, 464, 497, 497, 515, 515, 539, 539, 547, 547, 566, 566, 573, 573, 628, 628, 670, 670, 724, 724, 775, 775, 834, 834]}, "(0, 0, ζ)": {"ζ = 0": [0, 0, 0, 111, 111, 164, 170, 183, 183, 239, 239, 247, 267, 281, 281, 291, 299, 315, 315, 321, 339, 339, 342, 342, 352, 362, 362, 386, 419, 451, 487, 487, 515, 515, 531, 533, 533, 536, 556, 556, 581, 592, 614, 614, 669, 669, 669, 687, 695, 708, 741, 755, 815, 841], "ζ = 1/4*": [40, 40, 73, 101, 101, 172, 173, 185, 185, 226, 231, 231, 245, 280, 287, 287, 312, 316, 316, 337, 337, 340, 343, 343, 359, 363, 363, 371, 428, 448, 483, 483, 517, 517, 531, 531, 532, 535, 557, 557, 584, 590, 613, 613, 669, 669, 670, 680, 703, 709, 744, 753, 820, 838], "ζ = 1/2": [74, 74, 78, 78, 138, 138, 188, 188, 196, 196, 224, 224, 249, 249, 291, 291, 318, 318, 334, 334, 343, 343, 345, 345, 358, 358, 364, 364, 440, 440, 480, 480, 521, 521, 528, 528, 533, 533, 559, 559, 587, 587, 612, 612, 670, 670, 674, 674, 709, 709, 749, 749, 830, 830]}}, "density_of_states": {"bin_width_cm-1": 50, "percent_of_modes": [0, 1, 7, 7, 8, 6, 14, 8, 4, 6, 9, 8, 5, 5, 4, 3, 4]}, "mean_frequency_cm-1": 425, "mean_frequency_by_element_cm-1": {"Cr": 323, "Ge": 274, "W": 190, "O": 506}, "debye_temperature_of_the_mean_frequency_K": 815, "widest_gap_cm-1": 16, "branch_groups": [{"branches": 52, "range_cm-1": [0, 791], "kinetic_energy_percent": {"O": 65, "Cr": 11, "Ge": 12, "W": 12}}, {"branches": 2, "range_cm-1": [807, 843], "kinetic_energy_percent": {"O": 97}}], "zero_point_energy_meV_per_atom": 79.0, "vibrational_free_energy_meV_per_atom": {"50 K": 79, "100 K": 78, "200 K": 72, "298 K": 60, "600 K": -10, "1000 K": -158}, "vibrational_entropy_J_per_K_mol_atoms": {"50 K": 0.5, "100 K": 2.6, "200 K": 8.8, "298 K": 14.9, "600 K": 29.1, "1000 K": 41.1}, "isochoric_heat_capacity_J_per_K_mol_atoms": {"50 K": 1.4, "100 K": 5.3, "200 K": 12.9, "298 K": 17.5, "600 K": 22.6, "1000 K": 24.0}, "isochoric_specific_heat_at_298_K_J_per_g_K": 0.39, "mean_on_site_force_constant_N_per_m": {"Cr": 365, "Ge": 380, "W": 555, "O": 271}, "rms_displacement_along_one_axis_at_298_K_Å": {"Cr": 0.051, "Ge": 0.052, "W": 0.047, "O": 0.064}, "rms_displacement_along_one_axis_at_0_K_Å": {"Cr": 0.034, "Ge": 0.032, "W": 0.025, "O": 0.05}, "rms_displacement_by_axis_at_298_K_Å": {"Cr": {"c": 0.049, "perpendicular to c": 0.052}, "Ge": {"c": 0.049, "perpendicular to c": 0.054}, "W": {"c": 0.045, "perpendicular to c": 0.049}, "O": {"c": 0.059, "perpendicular to c": 0.067}}}, "structure": {"cell": {"a": 4.509, "c": 9.015}, "sites": [["Cr", "2a", 0, 0, 0], ["Ge", "2a", 0, 0, 0.3355], ["W", "2a", 0, 0, 0.6686], ["O", "4c", 0.1912, 0.1912, 0.4971], ["O", "4c", 0.1955, 0.1955, 0.1752], ["O", "4c", 0.204, 0.204, 0.8361]], "relaxed_in": "r²SCAN+U (U = 1 eV on Cr and 3 eV on W)", "starting_structure": "a calculated one from the Alexandria database"}, "ground_state": {"method": "r²SCAN+U", "program": "dft", "energy_above_hull_meV_per_atom": 0, "magnetic_order": "antiferromagnetic"}, "notes_on_the_results": {"notes": ["The optical frequencies at Γ are without the shift of the longitudinal modes, which takes none above the highest.", "The zone's boundary is listed only where a wave doubles the cell. The softest mode there has 54% of its kinetic energy on W, 18% on Ge and 18% on O, and moves the atoms mostly perpendicular to c.", "The forces are those of its calculated antiferromagnetic order at 0 K."]}, "run_times": {"this_property": ["r²SCAN+U single point (18 atoms, 128 k-points, spin-polarised): 48 s on 4 vCPUs (AMD EPYC).", "r²SCAN+U single point, 73 runs (spin-polarised): from 22 s (18 atoms, 128 k-points) to 87 s (36 atoms, 64 k-points) on 16 vCPUs (AMD EPYC), summing to 64 min.", "PBEsol+U single point, 5 runs (18 atoms, spin-polarised): from 9 s (32 k-points, light settings) to 38 s (192 k-points) on 4 vCPUs (AMD EPYC), summing to 98 s.", "PBEsol+U search for the lowest filling of the orbitals, 2 runs (18 atoms, spin-polarised, light settings): 7 s (16 k-points) and 80 s (18 k-points) on 4 vCPUs (AMD EPYC).", "PBEsol+U relaxation (18 atoms, 75 k-points, spin-polarised, 6 steps): 17 s on 16 vCPUs (AMD EPYC).", "PBEsol+U single point with band energies, 2 runs (18 atoms, 192 k-points, spin-polarised): 20 s (bands at 24 k-points) and 28 s (bands at 86 k-points) on 16 vCPUs (AMD EPYC).", "PBEsol+U single point with band energies, 4 runs (18 atoms, 192 k-points, bands at 8 k-points, spin-polarised): 26 to 37 s each on 4 vCPUs (AMD EPYC), summing to 2.1 min.", "PBEsol+U DFPT permittivity and Born charges with their ground state (18 atoms, 72 k-points, further k-points of its own for the field's response, spin-polarised): 37 s on 16 vCPUs (AMD EPYC).", "phonopy, phonon spectrum and thermal properties from given force constants (18 atoms): 3 s on 4 vCPUs (AMD EPYC).", "phonopy, phonon density of states from given force constants (18 atoms): 2 s on 4 vCPUs (AMD EPYC).", "phonopy, phonon dispersion from given force constants (18 atoms): 1 s on 4 vCPUs (AMD EPYC).", "Together these used 18 vCPU-hours."]}}